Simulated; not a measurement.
{"formula": "RbAlSi", "space_group": "P4/nmm", "property": "optical response and colour of a metal", "method": {"name": "r²SCAN", "program": "dft", "known_error": "In our tests on 21 metals, its reflectance near 633 nm missed the measured one by 4 percentage points in the median, but by 19 to 28 in copper, TiN and AuAl₂, and in an earlier test by 38 in VN."}, "notes": ["The spectrum is that of independent particles, without local fields or spin–orbit coupling. The free electrons' damping isn't calculated, but taken as 0.1 eV. The transitions between bands are smeared by 0.1 eV, and their lifetimes, which would smooth peaks and dips, are left out.", "A reflectance is a flat surface's at normal incidence, and the colour is that of its mirror reflection in daylight. They and ε are means over polarisations. The film is free-standing and has that mean ε, and the sunlight is AM1.5G. The sphere is far smaller than the wavelength, and a value for a range is a mean over photon energy.", "The lowest plasmon is taken as the first energy at which ε₁ rises through zero with an ε₂ under 2, or under 5 if that zero is sharp. The strongest peak of energy loss can lie far higher."], "values": {"unscreened_plasma_energy_of_free_electrons_eV": 2.11, "least_unscreened_plasma_energy_over_polarisations_eV": 0.14, "polarisation_of_plasmon_and_onset": "across c", "lowest_plasmon_eV": 0.68, "interband_onset_eV": null, "width_of_clear_window_above_plasmon_eV": 0.0, "reflectance_percent": {"450 nm": 48, "550 nm": 38, "633 nm": 37, "650 nm": 37}, "permittivity_at_633_nm": {"ε1": 14, "ε2": 7.4}, "interband_ε2": {"0.5 eV": 0.45, "0.75 eV": 1.1, "1 eV": 3.0, "1.25 eV": 6.6, "1.5 eV": 3.8, "2 eV": 7.7, "3 eV": 18, "5 eV": 7.8}, "colour_CIELAB": {"L*": 69, "a*": 2, "b*": -9, "C*": 9}, "sunlight_absorbed_by_an_opaque_piece_percent": 63, "daylight_through_a_10_nm_film_percent": 37, "width_of_hyperbolic_range_eV": 0.32, "absorption_of_a_small_sphere_in_water_um2_per_um3": {"400 to 700 nm": 7.8, "700 to 1350 nm": 3.0}, "mean_interband_ε2_from_800_to_2500_nm": 3.2}, "structure": {"origin_choice": 2, "cell": {"a": 4.296, "c": 8.813}, "sites": [["Rb", "2c", 0.25, 0.25, 0.3446], ["Al", "2a", 0.75, 0.25, 0], ["Si", "2c", 0.25, 0.25, 0.8354]], "relaxed_in": "r²SCAN", "starting_structure": "a guess, made by putting other elements into another crystal's structure, and relaxing or resizing it with learned potentials"}, "ground_state": {"method": "r²SCAN", "program": "dft", "energy_above_hull_meV_per_atom": 0, "magnetic_order": "none"}, "notes_on_the_results": {"notes": ["The free electrons' plasma energy is 2.11 eV (2.6 across c and 0.1 along c). The plasmon is given for light polarised across c, where the crystal conducts best. With the transitions between bands, the lowest plasmon lies at 0.68 eV, where that polarisation's ε₁ rises through zero and ε₂, with the free electrons' part, is 3.2. With such a loss a zero counts only if its width is under a fifth of its energy, and this one's width is 0.12 eV, which depends on the assumed damping. By axis, the lowest plasmons are: 0.68 eV across c and none under 8 eV along c.", "Up to 8 eV, the mean ε₂ of the transitions between bands has local peaks of 6.7 at 1.2 eV, 21 at 2.9 eV and 17 at 4.1 eV. For light polarised across c, the ε₂ of the transitions between bands is already over 1 at 0.3 eV, the lowest energy that is looked at, so no onset is given. But it falls under 1 higher up. Counting only energies below 5 eV, it stays there longest from 0.39 eV, and that stretch ends at 0.65 eV. It is over 1 at the plasmon, so no clear window, in which it would stay under 1, opens there.", "Between 0.5 and 5 eV, a small sphere of it in water absorbs with its most prominent peak at 0.63 eV, where its cross-section for each volume is 13 μm² per μm³ and ε is −3.0 + 3.5i for the polarisation that absorbs most. By 5 eV that cross-section has risen further, to 68. The sphere's plasmon needs ε₁ near −3.5 and a small ε₂.", "From 0.3 eV, the lowest energy that is looked at, to 0.62 eV the crystal is hyperbolic: ε₁ is negative for one polarisation and positive for another, and in both larger in size than ε₂. The loss matters least at 0.40 eV, where ε is −31 + 11i across c and 9.9 + 0.15i along c. Its upper end is set by the negative ε₁, and just beyond it ε is −3.0 + 3.5i across c."]}, "run_times": {"this_property": ["r²SCAN single point with independent-particle optics (6 atoms, 384 k-points, 192-point k-mesh for the optics, 62 bands, k·p interpolation between the k-points): 25 s on 4 vCPUs (Intel Xeon)."]}}